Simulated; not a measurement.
{"material": "amorphous Zr₈₅La₁₅ oxynitride with 20% N", "nominal_atomic_percent": {"La": 5.45, "N": 12.73, "O": 50.91, "Zr": 30.91}, "how_its_cells_were_made": "The learned potential PET-MAD-S 1.6 cooled 6 melts of about 100 atoms (starting temperature 3800 to 4400 K) at 84 to 290 K/ps, with its pressure corrected to DFT's, to 45% of their starting temperature, and then to 300 K in a few ps. VASP, in r²SCAN+rVV10 without spin, then relaxed each glass's atoms and volume at 0 K. Springs kept the hot anions from pairing. So fast a quench leaves more disorder than a real glass has, and the composition may really crystallise or unmix.", "cell": "Number 6 of 6. One cell's values scatter about the glass's.", "atoms_in_the_cell": {"La": 5, "N": 13, "O": 52, "Zr": 32}, "structure": {"method": "A learned potential's quench, last relaxed in r²SCAN+rVV10 by our DFT code.", "cubic_cell_side_angstrom": 11.118, "positions_angstrom": {"La": [[4.6, 8.69, 3.29], [1.88, 9.34, 0.49], [7.75, 5.25, 9.44], [8.57, 9.88, 9.11], [1.82, 1.93, 6.13]], "N": [[4.55, 1.38, 10.83], [0.23, 1.22, 4.37], [4.8, 4.78, 5.83], [6.73, 3.26, 7.52], [1.97, 0.38, 10.3], [3.14, 10.49, 4.62], [5.58, 4.0, 10.41], [0.37, 5.57, 2.42], [1.22, 2.87, 8.23], [4.78, 4.74, 2.05], [4.16, 2.23, 8.06], [7.17, 5.8, 0.8], [9.2, 7.58, 1.95]], "O": [[3.02, 8.6, 9.6], [10.83, 6.6, 7.83], [7.34, 0.51, 7.87], [8.26, 2.91, 9.55], [0.11, 9.36, 2.61], [4.41, 10.19, 7.43], [8.56, 1.62, 5.34], [10.38, 9.41, 0.15], [5.81, 0.8, 5.35], [0.21, 3.79, 5.7], [11.01, 2.66, 10.82], [4.4, 10.53, 1.96], [8.53, 7.56, 10.02], [6.45, 3.2, 4.09], [2.62, 5.66, 0.62], [8.96, 10.06, 3.94], [4.01, 2.17, 2.22], [6.9, 8.81, 2.5], [9.84, 5.23, 0.22], [2.03, 0.11, 7.64], [3.64, 7.74, 6.95], [1.0, 5.1, 9.52], [6.65, 8.87, 7.97], [7.66, 9.85, 0.32], [9.82, 7.38, 4.75], [3.68, 2.24, 4.87], [1.18, 8.63, 7.74], [10.32, 1.01, 7.37], [9.14, 0.89, 1.88], [1.38, 3.16, 1.94], [7.05, 1.34, 10.97], [0.9, 7.41, 10.65], [0.53, 9.86, 5.51], [4.92, 7.6, 1.12], [1.33, 7.34, 5.19], [2.14, 5.29, 7.32], [9.46, 3.69, 3.31], [3.63, 5.94, 9.29], [6.38, 1.1, 2.45], [2.24, 7.74, 2.55], [9.73, 0.59, 10.0], [4.17, 6.55, 3.98], [1.8, 0.22, 1.87], [9.32, 9.45, 6.76], [5.93, 7.03, 9.9], [6.43, 8.93, 5.14], [7.43, 6.15, 3.74], [9.29, 4.24, 7.68], [2.21, 4.73, 4.29], [2.55, 3.37, 10.72], [5.13, 10.01, 9.99], [7.78, 3.27, 1.55]], "Zr": [[6.94, 7.76, 0.64], [4.69, 5.78, 0.06], [5.24, 2.81, 6.22], [2.81, 5.7, 2.59], [4.54, 0.88, 3.7], [0.11, 4.56, 7.56], [1.8, 6.99, 8.88], [6.07, 2.35, 9.35], [6.27, 10.36, 6.61], [2.61, 1.72, 0.8], [10.1, 7.36, 0.06], [5.81, 10.98, 0.56], [0.81, 4.5, 0.37], [0.27, 7.42, 3.35], [5.67, 2.98, 1.24], [9.24, 9.92, 1.78], [5.71, 5.07, 3.94], [3.66, 0.31, 9.14], [3.16, 6.0, 5.76], [8.07, 2.07, 3.35], [2.55, 9.59, 6.51], [0.44, 1.25, 9.21], [2.97, 3.91, 8.88], [8.0, 8.19, 4.1], [4.84, 8.26, 8.72], [8.51, 2.4, 7.35], [8.68, 5.33, 2.04], [0.38, 3.74, 3.66], [9.97, 0.07, 5.57], [10.8, 8.06, 6.45], [1.26, 10.74, 3.66], [9.06, 2.05, 0.09]]}}, "density": {"method": "The volume that VASP's r²SCAN+rVV10 gave after the learned potential's quench.", "known_error": "It was 4% from the measured density (root mean square) in 45 oxide glasses and dense films.", "g_per_cm3": 5.59}, "thermal_conductivity": {"method": "Calculated by the harmonic theory of Allen and Feldman, in r²SCAN+rVV10 without spin, by our plane-wave PAW DFT code. That relaxed the cell's atoms again at its volume, to 0.003 eV/Å, and found its force constants by perturbation theory, at 500 eV and Γ. They were interpolated to 4×4×4 wavevectors, with the long-ranged forces of the Born charges. A mode's diffusivity sums its couplings to the others by the heat flux, and we gave that sum's delta function a Gaussian's standard deviation of 1.1 meV, which is four spacings of the lower half of the modes. The modes have Bose–Einstein statistics, and the structure is frozen at every temperature. Anharmonicity, the long free paths of sound waves, any electrons' heat and a film's interfaces are left out.", "known_error": "It usually reads low, and it failed its check on films. For about 55 bulk oxide glasses at room temperature, it gave a median 0.8 of the measured value, and 0.65 to 1.1 for eight in ten. About a quarter of those were measured as diffusivities, which we multiplied by our own heat capacities. For 19 oxide and nitride films the median was 0.8 too, but that range was 0.5 to 1.6, and it predicted the changes between one laboratory's films no better than assuming none. In–Zn and In–Ga–Zn oxides read 0.45 to 0.75, and no oxide of Hf or Zr could be checked. Other temperatures are nearly unchecked, and the cold values can be much lower still, as Si₃N₄'s was at 100 K.", "at_300_k_w_per_m_k": 0.915, "along_x_y_and_z_at_300_k_w_per_m_k": [0.884, 0.896, 0.965], "by_temperature_w_per_m_k": {"100 K": 0.457, "150 K": 0.639, "200 K": 0.766, "250 K": 0.854, "300 K": 0.915, "400 K": 0.988, "500 K": 1.03, "600 K": 1.05}}, "dielectric_response": {"method": "Perturbation theory in r²SCAN+rVV10 by our DFT code, on a shifted 2×2×2 mesh, with the ions' part from the harmonic modes at Γ. One soft mode can dominate that part in a cell.", "known_error": "These weren't themselves checked against measurements. In 356 oxide cells both constants were a median 2% above those of a method in VASP, whose static constant erred by about 25% against measured oxides. That one was 1.6 to 1.8 times too high for five of nine films with much La or Zr, and only 0.4 to 0.6 of the four highest measured constants, those of Nb₂O₅, SrTa₂O₆, LaLuO₃ and a bismuth borate.", "electronic_dielectric_constant": 5.3, "static_dielectric_constant": 29.5, "mean_born_charges_e": {"La": 4.33, "N": -3.22, "O": -2.71, "Zr": 5.05}}, "notes_on_the_results": {"remarks": ["1 of the 6 melts showed Bragg peaks at first, and ended amorphous only when cooled again, faster."]}, "run_times": ["r²SCAN+rVV10 relaxation, perturbation theory with a field and Allen–Feldman sums in our DFT code (102 atoms): 584 s on 16 vCPUs (AMD EPYC)."]}